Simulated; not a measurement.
{"formula": "Ca2Au3Ga4Sb", "space_group": "P-4m2", "property": "orbital make-up of the electronic states", "method": {"name": "r²SCAN, with Löwdin's projections of the states", "program": "our DFT code", "known_error": "In our tests on 61 crystals, our DFT code and VASP agreed within 0.05 eV on a centre and 1 point on a share nine times in ten, but another choice of orbitals often changes a share by 10 to 60% of itself, and typically moves a centre by 0.1 eV, or by 0.3 for an early metal's d and 0.7 for a metal's p."}, "notes": ["Our DFT code projects the states on free atoms' orbitals, made orthogonal by Löwdin's method, and our own script averages over energy, so counts and shares are approximate.", "A shell's centre is the mean energy of the middle 80% of its filled states, over all its element's atoms, and its marks are the means around their 10% and 90% points. Its count includes its share of the bonds, so a formally empty shell has one too.", "Energies are from the Fermi level, and states are counted down to −12 eV, or −17 for Ga 4s, Ga 4p, Sb 5s and Sb 5p. A shell may have gaps between its marks, so its centre is a mean and needn't be a level. Weight in a distant band can pull a mark far out, and the centre too.", "Densities of states are of both spins, and are converged to about 5%, except beside narrow peaks and in dips. Those at the Fermi level are averaged over about 0.1 eV, so beside a steep edge they take in its tail.", "The rest of the states lies in shells that aren't named, such as most elements' outer s, or in no orbital, as between the atoms. Most metals' empty p shells aren't projected on, so their neighbours' counts and shares take in part of that weight.", "The empty d shell of Ca is projected on for the shares, and not for the counts.", "The d shell of Ca is wide enough to take in part of the neighbours' states, so its weight at the Fermi level can be too high.", "These states are calculated without spin–orbit coupling, which would split Au 5d and Sb 5p."], "values": {"filled_shells": {"Au 5d": {"electrons_per_atom": 9.6, "centre_eV": -5.24, "lower_mark_eV": -6.3, "upper_mark_eV": -3.8}, "Ga 4s": {"electrons_per_atom": 1.4, "centre_eV": -6.4, "lower_mark_eV": -9.7, "upper_mark_eV": -1.6}, "Ga 4p": {"electrons_per_atom": 2.5, "centre_eV": -3.34, "lower_mark_eV": -7.8, "upper_mark_eV": -0.5}, "Sb 5s": {"electrons_per_atom": 1.6, "centre_eV": -9.74, "lower_mark_eV": -11.9, "upper_mark_eV": -2.8}, "Sb 5p": {"electrons_per_atom": 3.4, "centre_eV": -4.26, "lower_mark_eV": -8.1, "upper_mark_eV": -1.1}}, "states_at_the_fermi_level_per_eV_per_atom": 0.31, "mean_states_per_eV_per_atom_in_ranges_from_the_fermi_level": {"−1.5 to 0 eV": 0.39, "−0.3 to 0 eV": 0.37, "0 to 0.3 eV": 0.3, "0 to 1.5 eV": 0.29}, "shares_at_the_fermi_level_percent": {"Ga 4p": 46, "Ca 3d": 19, "Au 5d": 7, "Sb 5p": 7, "Ga 4s": 6, "Sb 5s": 2, "the rest": 12}, "states_at_the_fermi_level_per_eV_per_atom_of_its_element": {"Ca 3d": 0.29, "Au 5d": 0.076, "Ga 4s": 0.05, "Ga 4p": 0.36, "Sb 5s": 0.053, "Sb 5p": 0.21}}, "structure": {"cell": {"a": 4.34, "c": 11.248}, "sites": [["Ca", "2g", 0, 0.5, 0.2631], ["Au", "1a", 0, 0, 0], ["Au", "2g", 0, 0.5, 0.629], ["Ga", "1c", 0.5, 0.5, 0.5], ["Ga", "1d", 0, 0, 0.5], ["Ga", "2g", 0, 0.5, 0.8492], ["Sb", "1b", 0.5, 0.5, 0]], "relaxed_in": "r²SCAN", "starting_structure": "a calculated one from the Alexandria database"}, "ground_state": {"method": "r²SCAN", "program": "our DFT code", "energy_above_hull_meV_per_atom": 80, "magnetic_order": "none"}, "notes_on_the_results": {"notes": ["Within 1.5 eV of the Fermi level the density of states, per eV and atom and averaged over about 0.1 eV, is highest (0.49) at the upper end of that range. Within 1.5 eV of the Fermi level it is lowest (0.20) at +1.25 eV."]}, "run_times": {"this_property": ["Our DFT code, r²SCAN single point with density of states, 2 runs (10 atoms, 256 k-points, 1,350-point k-mesh for the density of states): 32 to 35 s each on 16 vCPUs (AMD EPYC).", "Of these, the runs added for the analysis of the shells (methods run: r²SCAN) used 9.3 vCPU-minutes.", "Of these, the runs added for the analysis of the Fermi level (methods run: r²SCAN) used 8.5 vCPU-minutes.", "A calculation may also rest on runs that weren't added for it."]}}